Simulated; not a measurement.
{"formula": "PbZrO3", "space_group": "Pbam", "property": "spin–orbit splittings at the band edges", "method": {"name": "r²SCAN with spin–orbit coupling", "program": "dft", "known_error": "In our tests on 11 semiconductors with no atom heavier than tellurium, r²SCAN's split-off energies were typically 5% under the measured ones (in Carrier and Wei, arXiv:cond-mat/0403409), while its gaps are usually too narrow, and its spin splittings have had only one test against measurement (Sakano et al., arXiv:1205.3005)."}, "notes": ["The bands, and so the gap, were made self-consistent with spin–orbit coupling, with no atom moved.", "The crystal has an inversion, which with time reversal keeps every level twofold, so no band's spins are split.", "The remaining notes are on the crystal's structure and ground state.", "The gap in r²SCAN is typically 20 to 30% too narrow, by our tests.", "With spin–orbit coupling a gap in r²SCAN is usually too narrow, so it needn't be nearer the real one than the gap without."], "caution": "The crystal's structure or ground state is in some doubt; see the notes after the results.", "structure": {"cell": {"a": 5.915, "b": 11.827, "c": 8.219}, "sites": [["Pb", "4g", 0.2032, 0.1298, 0], ["Pb", "4h", 0.1942, 0.1237, 0.5], ["Zr", "8i", 0.2398, 0.376, 0.2504], ["O", "4e", 0, 0, 0.2966], ["O", "4f", 0, 0.5, 0.2691], ["O", "4g", 0.1987, 0.9036, 0], ["O", "4h", 0.2235, 0.8446, 0.5], ["O", "8i", 0.0326, 0.2383, 0.2201]], "relaxed_in": "r²SCAN", "starting_structure": "a measured one from the Crystallography Open Database"}, "values": {"r²SCAN_gap_without_the_coupling_eV": 3.26, "r²SCAN_gap_with_the_coupling_eV": 2.96, "valence_top_at": "Γ", "conduction_bottom_at": "Γ", "valence_spin_splitting_meV": 0, "valence_spin_splitting_coefficient_α_eV_Å": 0, "conduction_spin_splitting_meV": 0, "conduction_spin_splitting_coefficient_α_eV_Å": 0}, "ground_state": {"method": "r²SCAN", "program": "dft", "energy_above_hull_meV_per_atom": 34, "magnetic_order": "none"}, "notes_on_the_results": {"notes": ["Without the coupling, neither edge is a threefold level that lies clear of the other bands, so no split-off energy is given.", "The remaining notes are on the crystal's structure and ground state.", "The ground state's band edges weren't searched for again with spin–orbit coupling, so its gap with that may be too wide."]}, "run_times": {"this_property": ["r²SCAN+SOC single point with band energies (40 atoms, 16 k-points, with a search for the band edges): 54 min on 16 vCPUs (AMD EPYC)."]}}